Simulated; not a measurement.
{"formula": "LuH2", "space_group": "Fm-3m", "property": "relaxed structure and ground state", "method": {"name": "revPBE+D3", "program": "dft", "in_general": "The crystal is relaxed with density functional theory in a plane-wave PAW code, using revPBE+D3, with spin. That is revPBE, a GGA functional, with the D3(BJ) correction for dispersion forces. DFT starts from a learned potential's guess (PET-MAD or PET-OMat) where that lies near the starting structure, and from the starting structure too where the guess goes far. A few collinear magnetic orders are tried wherever a moment survives, and the relaxation keeps the starting symmetry unless such an order lowers it. All this is at 0 K, for perfectly ordered crystals, without zero-point energy, spin–orbit coupling or a Hubbard U."}, "structure": {"cell": {"a": 4.945}, "sites": [["Lu", "4a", 0, 0, 0], ["H", "8c", 0.25, 0.25, 0.25]], "relaxed_in": "revPBE+D3", "starting_structure": "a measured one from the Crystallography Open Database", "before_relaxation": {"space_group": "Fm-3m", "cell": {"a": 5.033}, "sites": [["Lu", "4a", 0, 0, 0], ["H", "8c", 0.25, 0.25, 0.25]]}}, "values": {"volume_Å3_per_atom": 10.08, "density_g_per_cm3": 9.72, "formation_energy_eV_per_atom": -0.718, "band_gap_eV": 0.0, "magnetic_order": "none"}, "measured": ["Measured at an unlisted temperature: a = 5.033 Å (Wyckoff, Crystal Structures, volume 1, 1963; COD 9009021). The relaxed volume is 5.2% smaller."], "notes_on_the_results": {"notes": ["Relaxed LuH₂: space group Fm-3m, 3 atoms in the primitive cell, 10.08 Å³ per atom, 9.72 g/cm³", "Neighbours: Lu has 8 H at 2.14 Å and 12 Lu at 3.50 Å [LuH₈ cube]. H has 4 Lu at 2.14 Å.", "Formation energy: −0.718 eV per atom, from hcp Lu (space group P6_3/mmc) and H₂ molecules.", "Magnetism: no moments. No lower state came from starting with parallel spins.", "Band gap (revPBE+D3): none, so it is a metal. The density of states at the Fermi level, averaged over about 0.1 eV, is 0.19 per eV per atom."]}, "run_times": {"this_calculation": ["revPBE+D3 single point, 4 runs (3 atoms): from 3 s (10×10×10 k-mesh, light settings) to 5 s (7×7×7 k-mesh, spin-polarised) on 4 vCPUs (Intel Xeon), summing to 15 s.", "revPBE+D3 relaxation, 2 runs (3 atoms): 5 s (11×11×11 k-mesh, 6 steps) and 6 s (19×19×19 k-mesh, 4 steps) on 4 vCPUs (Intel Xeon).", "revPBE+D3 single point with band energies (3 atoms, 11×11×11 k-mesh, bands at 232 k-points): 4 s on 4 vCPUs (Intel Xeon).", "s-dftd3, D3 dispersion energies at several volumes (3 atoms): 1 s on 4 vCPUs (AMD EPYC).", "Together these used 2.1 vCPU-minutes."]}}